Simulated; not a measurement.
{"series": "Core levels after adsorption of the β-diketones on bare CoSi₂(111), ending in a Si–Co–Si trilayer", "what_changes": "the end groups", "about": "These values are gathered from the members' own records, and the series may have further members that aren't given here. A pair of members is compared in the methods that have both. The methods disagree on it if two put it in opposite orders, each by more than any stated margin, and it's otherwise too close to tell if one is within that margin. Signs are counted likewise. A percentage is null where the mean size is within the margin. Agreement between methods doesn't show that they're right.", "quantities": [{"quantity": "O 1s binding energy from the Fermi level, in eV", "methods_and_checks": ["Plane-wave PAW DFT in VASP 6.6.1, as the difference of total energies with and without a core hole, corrected on a surface for the hole's periodic images. Each functional takes the same structure, which r²SCAN+rVV10 in our DFT code relaxed, mostly from a learned potential's proposal. Each element's binding energies are tied to one measured line, so the functionals' agreement on their size shows little, and it's their changes between members that test them. The runs have a frozen core, and on our test molecules r²SCAN's 2p shifts of Al, Si, P and S were on average 6 to 7% larger than all-electron PySCF's, by up to 0.6 eV, and some metals' were off by as large a share or more. A small shift whose initial- and final-state parts nearly cancel can be off by a larger one. A member with unlike atoms of an element gives the sort that its note names. Unless the quantity names an element, that atom can be of another element from one member to the next, as the one that binds comes first. Outside metals each face has its own zero, its vacuum level, so a change of binding energy between faces includes that of their potentials, and spectra wouldn't show it as it stands. Members can differ in their site and coverage, and their own records have the known errors."], "members": [{"member": "Hacac", "note": "1s of O in Hacac, bonded to C, and to Si of the surface; its sort is unchecked against measurements", "r²SCAN": 531.19, "RPBE": 531.22, "PBEsol": 531.4}, {"member": "Hhfac", "note": "1s of O in Hhfac, bonded to C, and to Si of the surface; its sort is unchecked against measurements", "r²SCAN": 531.43, "RPBE": 531.42, "PBEsol": 531.59}], "agreement": {"margin": 0.1, "all methods": {"on_each_member's_sign": {"agree": 2, "disagree": 0}, "on_each_pair's_order": {"agree": 1, "disagree": 0}}, "RPBE against r²SCAN": {"on_each_member's_sign": {"agree": 2, "disagree": 0}, "on_each_pair's_order": {"agree": 1, "disagree": 0}, "mean_difference": 0.01, "mean_absolute_difference_as_percent_of_the_mean_size": 0.0, "mean_absolute_difference_in_changes_between_members_as_percent_of_their_mean_size": 16.7}, "PBEsol against r²SCAN": {"on_each_member's_sign": {"agree": 2, "disagree": 0}, "on_each_pair's_order": {"agree": 1, "disagree": 0}, "mean_difference": 0.185, "mean_absolute_difference_as_percent_of_the_mean_size": 0.0, "mean_absolute_difference_in_changes_between_members_as_percent_of_their_mean_size": 20.8}}}, {"quantity": "shift of the named atom's line from the free molecule's, in eV", "methods_and_checks": ["Plane-wave PAW DFT in VASP 6.6.1, as the difference of total energies with and without a core hole, corrected on a surface for the hole's periodic images. Each functional takes the same structure, which r²SCAN+rVV10 in our DFT code relaxed, mostly from a learned potential's proposal. Each element's binding energies are tied to one measured line, so the functionals' agreement on their size shows little, and it's their changes between members that test them. The runs have a frozen core, and on our test molecules r²SCAN's 2p shifts of Al, Si, P and S were on average 6 to 7% larger than all-electron PySCF's, by up to 0.6 eV, and some metals' were off by as large a share or more. A small shift whose initial- and final-state parts nearly cancel can be off by a larger one. A member with unlike atoms of an element gives the sort that its note names. Unless the quantity names an element, that atom can be of another element from one member to the next, as the one that binds comes first. Outside metals each face has its own zero, its vacuum level, so a change of binding energy between faces includes that of their potentials, and spectra wouldn't show it as it stands. Members can differ in their site and coverage, and their own records have the known errors."], "members": [{"member": "Hacac", "note": "1s of O in Hacac, bonded to C, and to Si of the surface; counted from free Hacac's O bonded to C; its sort is unchecked against measurements", "RPBE": -0.85}, {"member": "Hhfac", "note": "1s of O in Hhfac, bonded to C, and to Si of the surface; counted from free Hhfac's O bonded to C; its sort is unchecked against measurements", "RPBE": -2.22, "PBEsol": -2.16}]}, {"quantity": "C 1s binding energy from the Fermi level, in eV", "methods_and_checks": ["Plane-wave PAW DFT in VASP 6.6.1, as the difference of total energies with and without a core hole, corrected on a surface for the hole's periodic images. Each functional takes the same structure, which r²SCAN+rVV10 in our DFT code relaxed, mostly from a learned potential's proposal. Each element's binding energies are tied to one measured line, so the functionals' agreement on their size shows little, and it's their changes between members that test them. The runs have a frozen core, and on our test molecules r²SCAN's 2p shifts of Al, Si, P and S were on average 6 to 7% larger than all-electron PySCF's, by up to 0.6 eV, and some metals' were off by as large a share or more. A small shift whose initial- and final-state parts nearly cancel can be off by a larger one. A member with unlike atoms of an element gives the sort that its note names. Unless the quantity names an element, that atom can be of another element from one member to the next, as the one that binds comes first. Outside metals each face has its own zero, its vacuum level, so a change of binding energy between faces includes that of their potentials, and spectra wouldn't show it as it stands. Members can differ in their site and coverage, and their own records have the known errors."], "members": [{"member": "Hacac", "note": "1s of C in Hacac, bonded to O and 2 C, and to Co of the surface; its sort is unchecked against measurements", "r²SCAN": 285.3, "RPBE": 285.35, "PBEsol": 285.53}, {"member": "Hhfac", "note": "1s of C in Hhfac, bonded to O and 2 C, and to Co of the surface; its sort is unchecked against measurements", "r²SCAN": 285.76, "RPBE": 285.74, "PBEsol": 285.91}], "agreement": {"margin": 0.1, "all methods": {"on_each_member's_sign": {"agree": 2, "disagree": 0}, "on_each_pair's_order": {"agree": 1, "disagree": 0}}, "RPBE against r²SCAN": {"on_each_member's_sign": {"agree": 2, "disagree": 0}, "on_each_pair's_order": {"agree": 1, "disagree": 0}, "mean_difference": 0.015, "mean_absolute_difference_as_percent_of_the_mean_size": 0.0, "mean_absolute_difference_in_changes_between_members_as_percent_of_their_mean_size": 15.2}, "PBEsol against r²SCAN": {"on_each_member's_sign": {"agree": 2, "disagree": 0}, "on_each_pair's_order": {"agree": 1, "disagree": 0}, "mean_difference": 0.19, "mean_absolute_difference_as_percent_of_the_mean_size": 0.1, "mean_absolute_difference_in_changes_between_members_as_percent_of_their_mean_size": 17.4}}}, {"quantity": "shift from the substrate's own line, of a surface atom that the species has changed, in eV", "methods_and_checks": ["Plane-wave PAW DFT in VASP 6.6.1, as the difference of total energies with and without a core hole, corrected on a surface for the hole's periodic images. Each functional takes the same structure, which r²SCAN+rVV10 in our DFT code relaxed, mostly from a learned potential's proposal. Each element's binding energies are tied to one measured line, so the functionals' agreement on their size shows little, and it's their changes between members that test them. The runs have a frozen core, and on our test molecules r²SCAN's 2p shifts of Al, Si, P and S were on average 6 to 7% larger than all-electron PySCF's, by up to 0.6 eV, and some metals' were off by as large a share or more. A small shift whose initial- and final-state parts nearly cancel can be off by a larger one. A member with unlike atoms of an element gives the sort that its note names. Unless the quantity names an element, that atom can be of another element from one member to the next, as the one that binds comes first. Outside metals each face has its own zero, its vacuum level, so a change of binding energy between faces includes that of their potentials, and spectra wouldn't show it as it stands. Members can differ in their site and coverage, and their own records have the known errors."], "members": [{"member": "Hacac", "note": "2p3/2 of surface Co bonded to 7 Si, and to C of the species; its sort is unchecked against measurements", "r²SCAN": 0.0, "RPBE": -0.01, "PBEsol": -0.01}, {"member": "Hhfac", "note": "2p3/2 of surface Co bonded to 7 Si, and to 2 C of the species; its sort is unchecked against measurements", "r²SCAN": 0.16, "RPBE": 0.14, "PBEsol": 0.15}], "agreement": {"margin": 0.1, "all methods": {"on_each_member's_sign": {"agree": 1, "disagree": 0, "too_close_to_tell": 1}, "on_each_pair's_order": {"agree": 1, "disagree": 0}}, "RPBE against r²SCAN": {"on_each_member's_sign": {"agree": 1, "disagree": 0, "too_close_to_tell": 1}, "on_each_pair's_order": {"agree": 1, "disagree": 0}, "mean_difference": -0.015, "mean_absolute_difference_as_percent_of_the_mean_size": null, "mean_absolute_difference_in_changes_between_members_as_percent_of_their_mean_size": 6.2}, "PBEsol against r²SCAN": {"on_each_member's_sign": {"agree": 1, "disagree": 0, "too_close_to_tell": 1}, "on_each_pair's_order": {"agree": 1, "disagree": 0}, "mean_difference": -0.01, "mean_absolute_difference_as_percent_of_the_mean_size": null, "mean_absolute_difference_in_changes_between_members_as_percent_of_their_mean_size": 0.0}}}]}